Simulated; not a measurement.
{"material": "amorphous SrTiO₃", "defect": "interstitial Ag", "method": "These results are calculated by density functional theory, in the hybrid HSE06 unless a key names another functional. The film is modelled by 6 periodic cells, with no surface, which were chosen from 8 for a low energy and a wide gap. First the learned potential PET-MAD-S 1.6 quenched them from the melt at about 60 K/ps, with springs to keep hot anions from pairing. r²SCAN then aged each by keeping whichever of over 100 local disturbances lowered it, and r²SCAN+rVV10 relaxed it to zero stress. Plain r²SCAN then relaxed its atoms once more. Each site is a random hollow of a cell. The film only relaxes about the defect, and isn't melted or annealed with it, so an impurity that was there during growth may be bonded otherwise. The search can move the defect by a bond or more, and to another place at each charge. Our plane-wave PAW DFT code relaxed each charge at fixed volume and spin, first in r²SCAN (500 eV) from distorted starts and from the neighbouring charges' structures, and then in HSE06 (450 eV) from the best of those, at Γ. Spin–orbit coupling and zero-point motion are left out. Charged cells have Kumagai and Oba's correction, and vertical levels that of Gake et al., both in our own code, with the film's dielectric constants from perturbation theory in r²SCAN, at Γ in one to three of its cells.", "known_error": "In our tests, mostly on vacancies, H and main-group guests in oxides and nitrides, a site's thermodynamic level in HSE06 moved by 0.05 eV in VASP at the same structures (root mean square), by 0.2 in a cell four times as large, and by 0.2 with 60% more starts, which moved a mean of six sites by 0.1. Most hardly moved, and a few by 1 eV or more. Those starts moved HSE06's vertical levels by 0.4 eV, and formation energies in both HSE06 and r²SCAN by 0.2, apart from two sites in Si₃N₄. Where we compared them, HSE06's gaps of such cells lay from about 1.5 eV under measured ones (SiO₂ and AlN) to about 1 over (Nb₂O₅), so whether a level near an edge is in a real film's gap isn't settled.", "check_against_measurements": "In HSE06, eleven vertical levels in amorphous oxides were 0.9 eV from measured absorption, photoemission and detrapping energies (root mean square), which misses our bar of 0.6, though an absorption also has the attraction that these leave out. The error in a change was 1.2 eV, against 2.1 for predicting none. HSE06's thermodynamic levels in two silicate glasses failed against redox potentials in melts: under 80% of pairs were in order, and changes were worse than predicting none. A melt compensates each charge and these cells don't, and the errors follow the defect's charge, by about 1 eV for each unit.", "definitions": "A level is the Fermi level at which two relaxed charges are equal in energy, whatever barrier lies between them. A vertical level keeps the atoms of its first charge, and has no attraction between electron and hole. Each method's edges are its own highest filled and lowest empty levels of the same cell with nothing added. They can be tail states, and they and the film's own traps can lie on the miscoordinated atoms that a fast quench leaves. U is the level at which a charge gains an electron less that at which it loses one. It is given only at sites where every carrier is on or beside the defect, and the spin on the Ag changes in both steps with no bond between anions made or broken, so its mean needn't be the difference of the mean levels. A carrier counts as spread if under about half of it lies in a sphere of 15 atoms' volume. So small a cell can't hold a shallow, hydrogen-like state. A state with no unpaired electron is spin-restricted. Each method has its own state of each charge, which is the lowest that it found, except that one with a spread carrier has to be 0.7 eV lower to count, and one with a carrier trapped elsewhere 0.5 eV. Charges that weren't tried can be lower, as the film itself can trap further carriers. A bond is any contact within 0.45 Å of the covalent radii's sum that no third atom bridges at over 80°. Formation energies have the Fermi level at the method's own valence edge, and exchange atoms with fcc Ag. They leave out what the glass itself gained, where undoing the defect shows a gain. If the Ag held all the change, its formal valence would be the charge. An atom's spin or share is that in its Voronoi cell.", "charges_tried": ["+3", "+2", "+1", "0", "−1"], "site": "4 of 6", "place_angstrom": [0.74, 8.57, 1.67], "the_host_cells_atoms_by_number_of_bonds_in_r2scan": {"O": {"2": 1, "3": 5, "4": 33, "5": 22, "6": 2}, "Sr": {"6": 5, "7": 6, "8": 7, "9": 2, "11": 1}, "Ti": {"5": 8, "6": 13}}, "structure_before_relaxing_made_from_the_r2scan_host": {"lattice_angstrom": [[11.623, 0.086, 0.203], [0.08, 11.155, -0.234], [0.199, -0.234, 11.164]], "positions_angstrom": {"O1": [11.11, 8.14, 3.81], "O2": [3.4, 0.65, 3.55], "O3": [3.21, 3.46, 8.65], "O4": [3.97, 2.57, 1.75], "O5": [3.68, 6.94, 3.27], "O6": [11.49, 10.85, 5.06], "O7": [1.55, 6.43, 5.13], "O8": [6.95, 2.61, 6.33], "O9": [7.47, 6.14, 0.04], "O10": [7.49, 2.05, 10.64], "O11": [10.13, 10.28, 2.56], "O12": [7.24, 10.14, 2.81], "O13": [3.81, 10.5, 0.5], "O14": [6.5, 9.75, 10.36], "O15": [1.1, 6.54, 2.18], "O16": [7.29, 4.49, 8.95], "O17": [10.37, 5.46, 4.07], "O18": [10.84, 2.61, 5.48], "O19": [9.62, 5.87, 9.47], "O20": [6.92, 5.01, 4.86], "O21": [10.44, 7.16, 7.26], "O22": [8.85, 0.82, 4.83], "O23": [1.67, 3.46, 6.58], "O24": [8.97, 4.5, 6.59], "O25": [1.11, 10.82, 2.01], "O26": [4.11, 9.79, 8.97], "O27": [4.5, 1.27, 10.24], "O28": [3.69, 7.41, 7.59], "O29": [6.47, 0.23, 7.85], "O30": [5.44, 8.29, 1.17], "O31": [1.37, 2.44, 2.83], "O32": [5.07, 9.1, 5.41], "O33": [5.28, 3.84, 10.75], "O34": [1.53, -1.08, 10.09], "O35": [9.07, 6.86, 1.97], "O36": [2.56, 4.17, 11.43], "O37": [2.23, 0.94, 8.79], "O38": [6.06, 7.23, 9.67], "O39": [6.73, 4.07, 1.74], "O40": [2.04, 1.56, 0.28], "O41": [11.88, 12.34, 7.32], "O42": [1.95, 9.81, 7.21], "O43": [1.0, 7.49, 8.68], "O44": [10.41, 7.88, -0.2], "O45": [7.34, 1.69, 2.69], "O46": [6.11, 0.27, 5.12], "O47": [1.86, 9.1, 3.93], "O48": [3.98, 2.0, 6.27], "O49": [5.12, 4.59, 7.12], "O50": [0.36, 3.55, 9.21], "O51": [10.92, 9.75, 8.68], "O52": [8.57, 8.22, 9.12], "O53": [8.54, 11.24, 0.61], "O54": [9.89, 2.08, 2.1], "O55": [6.88, 7.75, 4.09], "O56": [3.34, 7.62, 10.31], "O57": [10.95, 5.43, 1.13], "O58": [10.36, 1.29, 10.52], "O59": [9.04, 1.12, 7.44], "O60": [7.16, 6.52, 7.28], "O61": [9.22, 3.81, 11.27], "O62": [7.91, 9.56, 5.97], "O63": [3.8, 4.24, 4.76], "Sr64": [2.61, 4.55, 2.73], "Sr65": [7.93, 8.8, 0.78], "Sr66": [4.36, 5.59, 9.25], "Sr67": [5.87, 0.79, 0.88], "Sr68": [6.24, 6.29, 2.4], "Sr69": [6.28, 8.84, 7.84], "Sr70": [0.44, 8.44, 6.09], "Sr71": [8.75, 7.08, 5.44], "Sr72": [4.78, 6.62, 5.5], "Sr73": [5.73, 2.47, 8.61], "Sr74": [0.3, 2.85, 11.68], "Sr75": [4.07, -0.26, 6.91], "Sr76": [9.58, 3.28, 8.81], "Sr77": [4.07, 9.48, 2.87], "Sr78": [11.09, 10.5, 0.31], "Sr79": [11.42, 5.0, 6.3], "Sr80": [5.34, 2.36, 4.06], "Sr81": [8.9, 3.42, 4.0], "Sr82": [13.21, 1.59, 5.3], "Sr83": [8.6, 10.82, 9.1], "Sr84": [1.09, 6.52, -0.32], "Ti85": [5.09, 8.64, 10.75], "Ti86": [7.66, 6.33, 9.13], "Ti87": [6.98, 4.16, 0.04], "Ti88": [10.41, 7.78, 8.99], "Ti89": [8.44, 0.3, 2.99], "Ti90": [7.17, 4.59, 6.58], "Ti91": [0.86, 10.81, 8.22], "Ti92": [10.32, 1.08, 6.12], "Ti93": [1.6, 2.68, 8.3], "Ti94": [11.67, 9.97, 3.46], "Ti95": [2.65, 8.35, 8.69], "Ti96": [6.72, 9.48, 4.64], "Ti97": [7.35, 0.8, 6.34], "Ti98": [3.55, 3.05, 0.04], "Ti99": [3.61, 3.7, 6.47], "Ti100": [8.92, 1.93, 0.59], "Ti101": [10.75, 6.55, 2.76], "Ti102": [1.93, 7.31, 3.64], "Ti103": [9.43, 5.97, 0.23], "Ti104": [2.33, 1.12, 2.14], "Ti105": [3.28, 11.07, 10.12], "Ag106": [0.74, 8.57, 1.67]}}, "gap_in_hse06_ev": 4.8, "gap_in_r2scan_ev": 3.43, "levels": [{"charges": "+3/+2", "above_valence_edge_in_hse06_ev": 2.08, "below_conduction_edge_in_hse06_ev": 2.71, "above_valence_edge_in_r2scan_ev": 0.95, "notes_on_hse06": ["Here a carrier lies mainly on the film's atoms beyond the defect's first neighbours at charge +3, in a trap that the film has anyway or that the defect made."]}, {"charges": "+2/+1", "above_valence_edge_in_hse06_ev": 0.63, "below_conduction_edge_in_hse06_ev": 4.17, "above_valence_edge_in_r2scan_ev": 0.17}, {"charges": "+1/0", "above_valence_edge_in_hse06_ev": 3.73, "below_conduction_edge_in_hse06_ev": 1.07, "above_valence_edge_in_r2scan_ev": 2.99}, {"charges": "0/−1", "above_valence_edge_in_hse06_ev": 3.38, "below_conduction_edge_in_hse06_ev": 1.41, "above_valence_edge_in_r2scan_ev": 2.62}, {"charges": "+3/+1", "above_valence_edge_in_hse06_ev": 1.36, "below_conduction_edge_in_hse06_ev": 3.44, "above_valence_edge_in_r2scan_ev": 0.56, "notes_on_hse06": ["Here a carrier lies mainly on the film's atoms beyond the defect's first neighbours at charge +3, in a trap that the film has anyway or that the defect made."]}, {"charges": "+1/−1", "above_valence_edge_in_hse06_ev": 3.55, "below_conduction_edge_in_hse06_ev": 1.24, "above_valence_edge_in_r2scan_ev": 2.81}], "vertical_levels": [{"from_charge": "+2", "to_charge": "+1", "above_valence_edge_in_hse06_ev": 2.02, "below_conduction_edge_in_hse06_ev": 2.77}, {"from_charge": "+1", "to_charge": "+2", "above_valence_edge_in_hse06_ev": -0.4, "below_conduction_edge_in_hse06_ev": 5.2, "notes_on_hse06": ["Here it lies within the valence band."]}, {"from_charge": "0", "to_charge": "+1", "above_valence_edge_in_hse06_ev": 2.4, "below_conduction_edge_in_hse06_ev": 2.39}, {"from_charge": "0", "to_charge": "−1", "above_valence_edge_in_hse06_ev": 4.51, "below_conduction_edge_in_hse06_ev": 0.29}, {"from_charge": "−1", "to_charge": "0", "above_valence_edge_in_hse06_ev": 2.29, "below_conduction_edge_in_hse06_ev": 2.51}], "u_by_charge_in_hse06_ev": {"+1": 3.1, "0": -0.34}, "states_in_hse06": [{"charge": "+3", "unpaired_electrons": 0, "carriers": "some trapped elsewhere in the film", "lowest_of_the_charges_tried_at_fermi_levels": "below 1.36 eV", "formation_energy_in_r2scan_ev": -1.67, "correction_included_in_hse06_ev": 1.5, "bonds_of_the_added_Ag": "O at 2.22, O at 2.28, O at 2.48, Sr at 3.14, Sr at 3.15 Å", "new_bonds_between_anions": ["O12–O45 at 1.45 Å"], "trapped_pairs": [{"what": "two holes, in a new bond", "mainly_on": [{"atom": "O12", "from_the_added_atom_angstrom": 5.7, "bonds": "O at 1.45, Ti at 2.05, Ti at 2.25, Sr at 2.60 Å"}, {"atom": "O45", "from_the_added_atom_angstrom": 6.2, "bonds": "O at 1.45, Ti at 1.96, Sr at 2.42, Sr at 2.50 Å"}]}], "other_minima": [{"uncorrected_energy_over_this_in_hse06_ev": 1.19, "unpaired_electrons": 2}, {"uncorrected_energy_over_this_in_hse06_ev": 3.07, "unpaired_electrons": 2}], "unpaired_electrons_tried_in_either_method": [0, 2], "starts": {"HSE06": 4, "r²SCAN": 18}, "largest_force_ev_per_angstrom": 0.02, "relaxed_positions_of_atoms_that_moved_over_0.15_angstrom": {"O12": [7.08, 10.71, 2.75], "O20": [6.87, 5.33, 4.9], "O25": [1.07, 10.71, 1.84], "O32": [5.25, 8.96, 5.43], "O39": [6.86, 3.95, 1.85], "O41": [11.82, 12.2, 7.24], "O45": [6.92, 1.0, 2.86], "O54": [9.54, 2.07, 2.22], "O55": [7.21, 8.29, 3.56], "Sr65": [7.89, 8.87, 1.08], "Sr67": [5.86, 0.77, 0.7], "Sr72": [4.48, 6.57, 5.59], "Sr77": [4.26, 9.48, 2.97], "Sr78": [10.97, 10.34, 0.16], "Sr80": [5.17, 2.26, 4.11], "Sr81": [8.86, 3.6, 4.15], "Sr84": [1.01, 6.17, -0.59], "Ti89": [8.82, 0.51, 2.93], "Ti90": [7.13, 4.75, 6.6], "Ti96": [6.79, 9.63, 4.7], "Ti97": [7.35, 0.96, 6.37], "Ti100": [8.9, 1.96, 0.4], "Ag106": [2.02, 8.87, 0.86]}}, {"charge": "+2", "unpaired_electrons": 1, "carriers": "on or beside the defect", "formation_energy_in_r2scan_ev": -0.72, "correction_included_in_hse06_ev": 0.92, "bonds_of_the_added_Ag": "O at 2.15, O at 2.15, O at 2.18, O at 2.28, Sr at 3.17 Å", "atoms_with_most_spin": [{"atom": "Ag106", "spin": 0.42}, {"atom": "O13", "spin": 0.18, "from_the_added_atom_angstrom": 2.2, "bonds": "Ti at 2.01, Ag at 2.18, Ti at 2.25, Ti at 2.55, Sr at 2.71, Sr at 2.80 Å"}, {"atom": "O25", "spin": 0.14, "from_the_added_atom_angstrom": 2.2, "bonds": "Ti at 1.96, Ti at 2.09, Ag at 2.15, Sr at 2.60 Å"}, {"atom": "O56", "spin": 0.14, "from_the_added_atom_angstrom": 2.1, "bonds": "Ti at 1.99, Ag at 2.15, Ti at 2.20, Sr at 2.60, Sr at 2.63 Å"}], "unpaired_electrons_tried_in_either_method": [1], "starts": {"HSE06": 1, "r²SCAN": 15}, "largest_force_ev_per_angstrom": 0.022, "relaxed_positions_of_atoms_that_moved_over_0.15_angstrom": {"O7": [1.42, 6.23, 4.62], "O15": [1.12, 7.18, 1.75], "O17": [10.31, 5.53, 3.94], "O25": [1.19, 10.59, 1.87], "O31": [1.37, 2.29, 2.85], "O36": [2.55, 4.12, 11.59], "O39": [6.87, 4.14, 1.74], "Sr64": [2.52, 4.47, 2.88], "Sr70": [0.6, 8.29, 6.0], "Sr77": [4.32, 9.49, 3.06], "Sr79": [11.39, 4.94, 6.11], "Sr84": [1.02, 6.21, -0.61], "Ti102": [2.01, 7.36, 3.38], "Ag106": [2.15, 8.98, 0.81]}}, {"charge": "+1", "unpaired_electrons": 0, "carriers": "on or beside the defect", "lowest_of_the_charges_tried_at_fermi_levels": "above 1.36 eV and below 3.55 eV", "formation_energy_in_r2scan_ev": -0.55, "correction_included_in_hse06_ev": 0.35, "bonds_of_the_added_Ag": "O at 2.27, O at 2.32, O at 2.50, Sr at 3.17 Å", "unpaired_electrons_tried_in_either_method": [0, 2], "starts": {"HSE06": 1, "r²SCAN": 12}, "largest_force_ev_per_angstrom": 0.035, "relaxed_positions_of_atoms_that_moved_over_0.15_angstrom": {"O7": [1.52, 6.39, 4.98], "O15": [1.15, 6.64, 2.02], "O25": [1.13, 10.71, 1.9], "Sr77": [4.25, 9.48, 3.01], "Sr84": [1.02, 6.18, -0.61], "Ag106": [1.99, 8.82, 0.89]}}, {"charge": "0", "unpaired_electrons": 1, "carriers": "on or beside the defect", "formation_energy_in_r2scan_ev": 2.45, "bonds_of_the_added_Ag": "O at 2.37, O at 2.50, Sr at 3.03, Sr at 3.08, Ti at 3.12, Sr at 3.13 Å", "atoms_with_most_spin": [{"atom": "Ag106", "spin": 0.37}, {"atom": "Ti94", "spin": 0.14, "from_the_added_atom_angstrom": 3.0, "bonds": "O at 1.81, O at 1.87, O at 1.88, O at 2.00, O at 2.07 Å"}], "unpaired_electrons_tried_in_either_method": [1], "starts": {"HSE06": 1, "r²SCAN": 9}, "largest_force_ev_per_angstrom": 0.04, "relaxed_positions_of_atoms_that_moved_over_0.15_angstrom": {"O15": [1.06, 6.22, 2.32], "O25": [1.1, 11.06, 2.06], "O31": [1.51, 2.57, 2.82], "Sr64": [2.85, 4.61, 2.65], "Sr68": [6.39, 6.34, 2.41], "Sr77": [4.15, 9.48, 3.0], "Sr84": [1.02, 6.33, -0.45], "Ag106": [1.89, 8.9, 0.91]}}, {"charge": "−1", "unpaired_electrons": 0, "carriers": "on or beside the defect", "lowest_of_the_charges_tried_at_fermi_levels": "above 3.55 eV", "formation_energy_in_r2scan_ev": 5.07, "correction_included_in_hse06_ev": -0.14, "bonds_of_the_added_Ag": "O at 2.47, Ti at 2.96, Ti at 2.97, Sr at 3.06, Sr at 3.11, Sr at 3.21, Ti at 3.44 Å", "other_minima": [{"uncorrected_energy_over_this_in_hse06_ev": 0.62, "unpaired_electrons": 2, "carriers": "some trapped elsewhere in the film"}], "unpaired_electrons_tried_in_either_method": [0, 2], "starts": {"HSE06": 2, "r²SCAN": 15}, "largest_force_ev_per_angstrom": 0.032, "relaxed_positions_of_atoms_that_moved_over_0.15_angstrom": {"O1": [11.09, 8.0, 3.96], "O3": [3.1, 3.57, 8.6], "O5": [3.5, 6.92, 3.28], "O7": [1.73, 6.65, 5.44], "O15": [0.85, 5.71, 3.06], "O17": [9.93, 5.5, 3.98], "O25": [1.14, 11.01, 2.15], "O31": [1.52, 2.54, 2.85], "O44": [10.24, 7.9, -0.32], "O47": [1.8, 9.08, 4.06], "O52": [8.53, 8.26, 8.97], "O57": [11.04, 5.57, 1.03], "Sr64": [2.89, 4.59, 2.64], "Sr68": [6.53, 6.31, 2.42], "Sr72": [4.63, 6.63, 5.5], "Sr74": [0.35, 2.89, 11.89], "Sr77": [3.92, 9.41, 2.89], "Sr79": [11.52, 5.04, 5.84], "Sr84": [0.99, 6.01, -0.94], "Ti94": [11.77, 9.88, 3.37], "Ti102": [1.78, 7.22, 3.78], "Ag106": [1.56, 8.3, 1.03]}}]}